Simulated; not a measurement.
{"formula": "Sc6C3Se2", "space_group": "C2/m", "property": "Bader charges", "method": {"name": "r²SCAN, with Bader's analysis of the density", "program": "our DFT code", "known_error": "In our tests on over 100 crystals, our DFT code's and VASP's mean charges of an element differed by 0.01 e in the median, and by about 0.3 e at most, in perchlorates, where our DFT code's match a calculation with all the electrons."}, "notes": ["A Bader charge is not an oxidation state: in a salt it's usually smaller, and in an alloy it also counts how the atoms share the space.", "Our own script averages the atoms' charges, and gives any maximum of the density on a bond between two like atoms of a non-metal or metalloid to those atoms.", "Electrons between the atoms, as in an electride, count as an atom's unless the density has a maximum there."], "caution": "The crystal's structure or ground state is in some doubt; see the notes after the results.", "values": {"mean_charges_e": {"Sc": 1.64, "C": -2.31, "Se": -1.46}, "mean_basin_volumes_Å3": {"Sc": 11.8, "C": 19.9, "Se": 29.7}}, "structure": {"cell": {"a": 5.957, "b": 10.315, "c": 6.492, "beta": 107.88}, "sites": [["Sc", "4i", 0.2653, 0, 0.8104], ["Sc", "8j", 0.2291, 0.1691, 0.1946], ["C", "2a", 0, 0, 0], ["C", "4g", 0, 0.3321, 0], ["Se", "4h", 0, 0.1659, 0.5]], "relaxed_in": "r²SCAN", "starting_structure": "a calculated one from the Alexandria database"}, "ground_state": {"method": "r²SCAN", "program": "our DFT code", "energy_above_hull_meV_per_atom": 0, "magnetic_order": "ferromagnetic", "kind_of_order_is_decided_in_this_method": false}, "notes_on_the_results": {"notes": ["The remaining notes are on the crystal's structure and ground state.", "The magnetic order is undecided, since a rougher run with opposed spins, which are slight within the atomic spheres, ended near or below parallel spins and wasn't followed up. DFT often gives a metal weak moments that the real one lacks, so this one's may not be real."]}, "run_times": {"this_property": ["Our DFT code, r²SCAN single point with Bader charges (11 atoms, 480 k-points, spin-polarised): 36 s on 16 vCPUs (AMD EPYC)."]}}